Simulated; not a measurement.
{"formula": "K3(SeO4)F", "space_group": "I4/mcm", "property": "Bader charges", "method": {"name": "r²SCAN, with Bader's analysis of the density", "program": "our DFT code", "known_error": "In our tests on over 100 crystals, our DFT code's and VASP's mean charges of an element differed by 0.01 e in the median, and by about 0.3 e at most, in perchlorates, where our DFT code's match a calculation with all the electrons."}, "notes": ["A Bader charge is not an oxidation state: in a salt it's usually smaller, and in an alloy it also counts how the atoms share the space.", "Our own script averages the atoms' charges, and gives any maximum of the density on a bond between two like atoms of a non-metal or metalloid to those atoms.", "The remaining notes are on the crystal's structure and ground state.", "The gap in r²SCAN is typically 20 to 30% too narrow, by our tests."], "values": {"mean_charges_e": {"K": 0.88, "Se": 2.93, "O": -1.17, "F": -0.88}, "mean_basin_volumes_Å3": {"K": 19.0, "Se": 8.2, "O": 17.1, "F": 17.6}}, "structure": {"cell": {"a": 7.282, "c": 11.429}, "sites": [["K", "4a", 0, 0, 0.25], ["K", "8h", 0.1875, 0.6875, 0], ["Se", "4b", 0, 0.5, 0.25], ["O", "16l", 0.1286, 0.6286, 0.3356], ["F", "4c", 0, 0, 0]], "relaxed_in": "r²SCAN", "starting_structure": "a calculated one from the Materials Project"}, "ground_state": {"method": "r²SCAN", "program": "our DFT code", "energy_above_hull_meV_per_atom": 0, "magnetic_order": "none"}, "run_times": {"this_property": ["Our DFT code, r²SCAN single point with Bader charges (18 atoms, 5×5×5 k-mesh): 17 s on 4 vCPUs (AMD EPYC)."]}}